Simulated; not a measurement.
{"formula": "Sc7Ir2Se2", "space_group": "Imm2", "property": "electric field gradients and quadrupole couplings", "method": {"name": "r²SCAN", "program": "dft", "known_error": "These runs use's own PAW data, which differ from the ground state's."}, "notes": ["The gradients are for atoms at rest. Vzz is the tensor's principal value of largest size. A coupling is the size of eQVzz/h, for the isotope's tabulated quadrupole moment Q (Stone, IAEA, INDC(NDS)-0833, 2021). A site's number counts its element's sites in the structure's order.", "Spin–orbit coupling is left out, which can move the gradients at and beside Ir. In our tests it moved some heavy elements' by next to nothing, and Bi's in Bi₂Se₃ by over half."], "caution": "Some of these results are doubtful; see the notes after them.", "structure": {"cell": {"a": 3.705, "b": 13.99, "c": 8.626}, "sites": [["Sc", "2a", 0, 0, 0], ["Sc", "4d", 0, 0.125, 0.4129], ["Sc", "4d", 0, 0.3163, 0.6334], ["Sc", "4d", 0, 0.3613, 0.2596], ["Ir", "4d", 0, 0.2357, 0.9358], ["Se", "2a", 0, 0, 0.6595], ["Se", "2b", 0, 0.5, 0.757]], "relaxed_in": "r²SCAN", "starting_structure": "a guess, made by putting other elements into another crystal's structure, and relaxing or resizing it with learned potentials"}, "values": {"sites": {"Sc1": {"Vzz_1e21_V_per_m2": 3.05, "asymmetry": 0.54, "isotope": "45Sc", "quadrupole_coupling_size_MHz": 16.2, "highest_NQR_line_MHz": 3.37}, "Sc2": {"Vzz_1e21_V_per_m2": 3.07, "asymmetry": 0.37, "isotope": "45Sc", "quadrupole_coupling_size_MHz": 16.3, "highest_NQR_line_MHz": 3.45}, "Sc3": {"Vzz_1e21_V_per_m2": 2.55, "asymmetry": 0.48, "isotope": "45Sc", "quadrupole_coupling_size_MHz": 13.6, "highest_NQR_line_MHz": 2.84}, "Sc4": {"Vzz_1e21_V_per_m2": 1.02, "asymmetry": 0.03, "isotope": "45Sc", "quadrupole_coupling_size_MHz": 5.44, "highest_NQR_line_MHz": 1.17}, "Ir": {"Vzz_1e21_V_per_m2": 34.6, "asymmetry": 0.95, "Vzz_axis": "along a", "isotope": "191Ir", "quadrupole_coupling_size_MHz": 682, "highest_NQR_line_MHz": 389}, "Se1": {"Vzz_1e21_V_per_m2": -4.42, "asymmetry": 0.8}, "Se2": {"Vzz_1e21_V_per_m2": 0.78, "asymmetry": 0.41}}}, "ground_state": {"method": "r²SCAN", "program": "dft", "energy_above_hull_meV_per_atom": 0, "magnetic_order": "none"}, "notes_on_the_results": {"notes": ["By Löwdin's projections in the DFT code, Ir's d orbitals hold 8.13 electrons, and dxy + dx²−y² − (dxz + dyz)/2 − dz² is 0.00, with z along the axis of Vzz. These counts move charge from anions to cations, so they compare only between sites with like neighbours, and to about 0.03 electron. A positive imbalance makes Vzz more positive, but uneven p orbitals, which aren't counted, often outweigh it.", "The gradient at Ir is less sure than the known error says.", "At Sc1, Sc2, Sc3, Sc4, Se1 and Se2, a coarser mesh of k-points may change the gradient by up to a quarter, or by 0.04 × 10²¹ V/m² where it is small.", "Where the asymmetry is near 1, Vzz's sign and axis say little."]}, "run_times": {"this_property": ["r²SCAN single point with electric field gradients (11 atoms, 864 k-points): 2.8 min on 4 vCPUs (Intel Xeon).", "r²SCAN single point with electric field gradients on a coarser k-mesh as a check (11 atoms, 432 k-points): 1.8 min on 4 vCPUs (Intel Xeon).", "r²SCAN single point (11 atoms, 432 k-points): 71 s on 4 vCPUs (AMD EPYC).", "Together these used 23 vCPU-minutes."]}}